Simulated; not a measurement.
{"formula": "LaY3V4O16", "space_group": "C222", "property": "piezoelectric response", "method": {"name": "r²SCAN, from the Berry phases and stresses of strained cells, the Born charges and the vibrations at Γ, at 0 K", "program": "dft", "known_error": "In our tests of r²SCAN on three crystals like wurtzite, d₃₃ was 2 to 20% from the measured one, and a soft crystal's coefficients, or those whose electrons' and atoms' parts largely cancel, can be much further off."}, "notes": ["The coefficients are the independent ones of one domain, in Voigt's notation, with x along a and y in the plane of a and b. e is for a held strain, and d for a free crystal. Both change sign in the inverted crystal.", "The remaining notes are on the crystal's structure and ground state.", "In our tests on thirteen oxides of pentavalent V, the gap in r²SCAN was from 13% narrower than the measured one to 30% wider, and more often wider."], "caution": "Some of these results are doubtful; see the notes after them.", "structure": {"cell": {"a": 6.353, "b": 10.169, "c": 10.232}, "sites": [["La", "2a", 0, 0, 0], ["Y", "2c", 0.5, 0, 0.5], ["Y", "4k", 0.25, 0.25, 0.2549], ["V", "2b", 0, 0.5, 0], ["V", "2d", 0, 0, 0.5], ["V", "4k", 0.25, 0.25, 0.7403], ["O", "8l", 0.0745, 0.1621, 0.831], ["O", "8l", 0.0768, 0.3428, 0.6518], ["O", "8l", 0.1656, 0.4064, 0.0931], ["O", "8l", 0.1719, 0.0914, 0.4089]], "relaxed_in": "r²SCAN", "starting_structure": "a guess, made by putting other elements into another crystal's structure, and relaxing or resizing it with learned potentials"}, "values": {"largest_longitudinal_e_C_per_m2": 0.0, "largest_longitudinal_d_pC_per_N": 0.1, "largest_shear_d_pC_per_N": 0.5, "size_of_hydrostatic_d_pC_per_N": 0.0, "largest_longitudinal_g_mV_m_per_N": 1.1, "largest_thickness_coupling_k2_percent": 0.0, "largest_shear_thickness_coupling_k2_percent": 0.0, "largest_clamped_film_e31f_C_per_m2": 0.03, "largest_harvesting_figure_GPa": 0.01, "e_C_per_m2": {"e14": 0.03, "e25": -0.02, "e36": -0.02}, "d_pC_per_N": {"d14": 0.3, "d25": -0.4, "d36": -0.5}, "elastic_constants_GPa": {"C11": 310, "C12": 84.3, "C13": 85.5, "C22": 153, "C23": 127, "C33": 157, "C44": 94.9, "C55": 45.4, "C66": 45.4}}, "ground_state": {"method": "r²SCAN", "program": "dft", "energy_above_hull_meV_per_atom": 9, "magnetic_order": "none"}, "notes_on_the_results": {"notes": ["The longitudinal e is largest in size along (x, y, z) = (0.58, 0.58, 0.58), at 0.00 C/m². Of that, 0.00 comes from the electrons with the atoms held, and 0.00 from the atoms' shifts.", "A plate's most nearly longitudinal thickness vibration has a coupling k² of under 0.1%, however the plate is cut. A shear thickness vibration's k² is under 0.1% in any cut.", "In a film that its substrate holds in the plane, the transverse coefficient e₃₁,f, which is the charge on its faces for a stretch in the plane, is up to 0.03 C/m² in size, with the film's normal along a. The harvesting figure e₃₁,f²/ε is under 0.1 GPa.", "In size, the largest longitudinal d is 0.1 pC/N, along (x, y, z) = (0.58, 0.58, 0.58). The largest voltage coefficient g of a plate with electrodes on its faces, which is d over the free crystal's permittivity, both along its normal, is 1.1 mV m/N, along (x, y, z) = (0.52, 0.61, 0.61). The largest shear coefficient of any cut is 0.5 pC/N in size, with the field along c, and the shear in the plane normal to the field. The crystal isn't polar, so an equal pressure on all sides gives no polarisation.", "No total e here reaches 0.1 C/m², and two programs' values can differ by 0.02 C/m², so e and the figures that follow from it are rough."]}, "run_times": {"this_property": ["r²SCAN DFPT Γ-point phonons, permittivity and Born charges with their ground state (24 atoms, 32 k-points, further k-points of its own for the field's response): 44 s on 16 vCPUs (AMD EPYC).", "r²SCAN single point with Berry-phase polarisation (24 atoms, 75 k-points): 55 s on 4 vCPUs (Intel Xeon).", "r²SCAN single point with Berry-phase polarisation, 6 runs (24 atoms, 75 k-points): 8 to 32 s each on 16 vCPUs, summing to 1.8 min.", "Together these used 44 vCPU-minutes."]}}